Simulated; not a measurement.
{"formula": "W2P3", "space_group": "C2/m", "property": "plasma frequency and Fermi velocity", "method": {"name": "r²SCAN", "program": "The DFT code and BoltzTraP2 26.3.1", "known_error": "In our tests on 28 metals, its plasma frequencies missed the measured ones by 13% in the median and were mostly too high, most of all in the magnets Fe and FeSn, at 1.7 and 2.6 times the measured."}, "notes": ["BoltzTraP2 interpolated the bands from 384 irreducible k-points. The sums over the Fermi surface are at 300 K, without spin–orbit coupling. The plasma frequency is Drude's, unscreened. All electrons are taken to have one mean free path λ, which isn't calculated. Correlations that make electrons heavier are left out."], "values": {"plasma_frequency_eV": 2.89, "rms_fermi_velocity_1e5_m_per_s": 4.03, "resistivity_times_mean_free_path_1e-16_ohm_m2": 26.2, "lowest_plasma_frequency_eV": 2.08, "highest_plasma_frequency_eV": 3.91, "resistivity_times_mean_free_path_along_best_axis_1e-16_ohm_m2": 16.4, "resistivity_times_mean_free_path_along_worst_axis_1e-16_ohm_m2": 42.1}, "structure": {"cell": {"a": 12.721, "b": 3.218, "c": 9.255, "beta": 124.77}, "sites": [["W", "4i", 0.146, 0, 0.3628], ["W", "4i", 0.2497, 0, 0.132], ["P", "4i", 0.0903, 0, 0.8171], ["P", "4i", 0.375, 0, 0.459], ["P", "4i", 0.4011, 0, 0.8767]], "relaxed_in": "r²SCAN", "starting_structure": "a calculated one from the Alexandria database"}, "ground_state": {"method": "r²SCAN", "program": "dft", "energy_above_hull_meV_per_atom": 24, "magnetic_order": "none"}, "notes_on_the_results": {"notes": ["The plasma frequency is 3.91 eV at 12° from the normal to the bc plane, 2.32 at 12° from c and 2.08 along b, with a root mean square of 2.89. On their own k-mesh, these sums have 0.31 states per eV and atom at the Fermi level.", "The resistivity times λ is 16.4 × 10⁻¹⁶ Ω m² at 10° from the normal to the bc plane, 33.2 at 10° from c and 42.1 along b, with a harmonic mean of 26.2."]}, "run_times": {"this_property": ["r²SCAN single point with band energies, 3 runs (10 atoms, 300 k-points): from 7 s (bands at 128 k-points) to 11 s (bands at 320 k-points) on 16 vCPUs (AMD EPYC), summing to 29 s.", "BoltzTraP2, band interpolation and Boltzmann transport, 2 runs (10 atoms, 5 bands): 3 s (128 irreducible k-points) and 3 s (384 irreducible k-points) on 4 vCPUs (AMD EPYC).", "Together these used 8.1 vCPU-minutes."]}}